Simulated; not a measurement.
{"formula": "Be3Mn4Si3O12Se", "space_group": "P-43n", "property": "effective masses", "method": {"name": "r²SCAN+U without spin–orbit coupling or phonons, as the bare bands' conductivity masses, averaged over each edge's carriers at 300 K", "program": "The DFT code and BoltzTraP2 26.3.1"}, "notes": ["The distance to the next band is the least at one k-point, among the states within 0.1 eV of the edge.", "The masses are averaged over magnetic domains.", "The moments are held in their order, which a real crystal may have lost at 300 K. Another order, even of nearly the same energy, can halve or double a heavy mass.", "These masses can depend strongly on the U, and with the same U two codes differed by a quarter in one of our tests. Real carriers in such a crystal may hop as small polarons, which are left out.", "Coordinates of k are in the reciprocal axes of the conventional cell.", "The remaining notes are on the crystal's structure and ground state.", "In our tests on oxides, the gap in r²SCAN with a U missed measured ones by 0.5 eV on average, and was about as often too wide as too narrow.", "r²SCAN+U can choose the wrong magnetic order, or give one to a crystal that really has none."], "caution": "Some of these results are doubtful; see the notes after them.", "values": {"electron_mass_mₑ": 0.45, "electron_density_of_states_mass_mₑ": 0.44, "effective_density_of_conduction_states_at_300_K_per_cm3": 7.3e+18, "conduction_bottom_at": "Γ", "distance_to_the_next_conduction_band_of_its_spin_eV": 1.01, "hole_mass_mₑ": 13, "hole_density_of_states_mass_mₑ": 13, "effective_density_of_valence_states_at_300_K_per_cm3": 1.2e+21, "valence_top_at": "near k = (0.5, 0.5, 0.3)", "distance_to_the_next_valence_band_of_its_spin_eV": 0.0}, "structure": {"cell": {"a": 8.351}, "sites": [["Be", "6c", 0.25, 0.5, 0], ["Mn", "8e", 0.1774, 0.1774, 0.1774], ["Si", "6d", 0.25, 0, 0.5], ["O", "24i", 0.0793, 0.3578, 0.6425], ["Se", "2a", 0, 0, 0]], "relaxed_in": "r²SCAN+U (U = 1.7 eV on Mn)", "starting_structure": "a calculated one from the Materials Project"}, "ground_state": {"method": "r²SCAN+U", "program": "dft", "energy_above_hull_meV_per_atom": 0, "magnetic_order": "antiferromagnetic"}, "notes_on_the_results": {"on_the_method": {"known_error": "We have no test on magnets or on bands as narrow as its holes', whose masses depend strongly on the functional and the U, and whose real carriers often hop as small polarons."}}, "run_times": {"this_property": ["r²SCAN+U single point with band energies, 8 runs (46 atoms, 5×5×5 k-mesh, spin-polarised): from 47 s (bands at 1 k-point) to 4.5 min (bands at 160 k-points) on 16 vCPUs (AMD EPYC), summing to 26 min.", "BoltzTraP2, band interpolation and Boltzmann transport (46 atoms, 14 bands, 258 irreducible k-points): 3 s on 4 vCPUs (AMD EPYC).", "Together these used 6.9 vCPU-hours."]}}